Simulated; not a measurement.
{"material": "amorphous Ge₂₀Ag₆Te₇₄", "family": "selector and phase-change alloys", "design": {"base": "Te", "second": "Ag", "second_percent": 6, "third": "Ge", "third_percent": 20, "fourth": null, "fourth_percent": 0}, "nominal_atomic_percent": {"Ag": 6.0, "Ge": 20.0, "Te": 74.0}, "method": "One cell of this glass, which learned potentials quenched from the melt and DFT then relaxed. One cell's values scatter about the glass's. The melts were cooled under a load, which was chosen to bring six trial glasses near their measured densities. So fast a quench leaves more disorder than a real glass has, and the composition may really crystallise or unmix. VASP then calculated the cells in r²SCAN+rVV10 at one k-point, without spin. A cell counts as relaxed if no force is over 0.15 eV/Å. A learned potential proposes how the ions follow a strain or a field, and directions in which it slides are pinned. That can leave one cell's modulus a fifth too high. The moduli are Voigt's averages, an upper bound. Neighbours are counted within 0.4 Å of the sum of their covalent radii but not across four-membered rings, and their means are over the atoms. The mean bond length averages each kind of bond's median. The formation energy is from the elements' crystals and molecules, whose runs had their own cutoff and k-meshes, with no correction. The electrons' responses are plain r²SCAN's. The spectrum is of independent electrons on a finer mesh, with the empty bands raised by HSE06's shift. Tauc's line is fitted where α is 100,000 to 400,000 per cm. The index is at 1550 nm, from that spectrum alone. The index leaves out the defects' absorption, below the Tauc gap or under 0.25 eV in r²SCAN. A nearly gapless cell's index can be a fifth from the others'.", "check_against_measurements": {"summary": "Against measurements on chalcogenide films and glasses, this method's mean error, and its root-mean-square error in a change, were: density 3% low and 4% (32 cases, and 1 with no value); Young's modulus 14% low and 20% (32 cases); index 7% high and 11% (18 cases); dielectric constant κ 4% high and 24% (8 cases, and 2 with no value); Tauc gap 22% low and 29% (27 cases). Over amorphous materials of all sorts, they were 1% high and 2% for 50 bond lengths, and 1% high and 13% for 53 coordination numbers. Between like materials the Tauc gap did no better than predicting no change. There were too few cases to judge dielectric constant κ. No formation energy or thermal conductivity was compared.", "properties": {"density": {"bar": "met", "least_change_taken_as_resolved": "10%"}, "Young's modulus": {"bar": "missed, with an error in a change of 20%, against a bar of 13% and 44% for predicting no change", "least_change_taken_as_resolved": "22%"}, "refractive index": {"bar": "missed, with an error in a change of 11%, against a bar of 3.5% and 22% for predicting no change", "least_change_taken_as_resolved": "13%"}, "mean bond length": {"bar": "missed, with an error in a change of 2.7% among films, against a bar of 2% and 22% for predicting no change", "least_change_taken_as_resolved": "4%"}, "mean coordination number": {"bar": "missed, with an error in a change of 13% (15% among films), against a bar of 10% and 69% for predicting no change", "least_change_taken_as_resolved": "17%"}}, "failed": {"Tauc gap, between like materials": "an error in a change of 29%, against a bar of 9% and 24% for predicting no change"}}, "atoms_in_the_cell": {"Ag": 6, "Ge": 20, "Te": 74}, "density_g_per_cm3": 5.937, "youngs_modulus_gpa": 24.171, "mean_coordination": 2.82, "mean_bond_length_angstrom": 2.793, "formation_energy_ev_per_atom": 0.072, "bulk_modulus_gpa": 22.05, "shear_modulus_gpa": 9.174, "failures": [], "structure_from_the_learned_potential": {"cubic_cell_side_angstrom": 14.62, "positions_angstrom": {"Ag": [[4.025, 9.259, 11.843], [10.916, 3.368, 4.669], [13.396, 10.494, 8.226], [7.247, 0.693, 8.281], [7.035, 0.381, 2.587], [5.622, 5.22, 6.998]], "Ge": [[10.254, 2.283, 11.1], [11.806, 6.809, 3.381], [1.885, 12.955, 13.834], [5.091, 5.587, 2.884], [1.017, 2.904, 7.074], [14.352, 4.713, 2.751], [10.616, 13.415, 11.627], [14.153, 12.581, 2.227], [7.841, 2.082, 6.23], [9.54, 8.26, 6.573], [12.818, 1.554, 8.876], [2.271, 11.085, 2.581], [5.405, 11.699, 0.645], [14.488, 14.511, 5.503], [1.143, 14.181, 9.877], [2.44, 2.995, 0.886], [3.055, 8.788, 9.322], [1.375, 5.166, 10.91], [8.81, 8.404, 0.795], [10.288, 9.875, 2.676]], "Te": [[6.113, 10.847, 12.804], [14.554, 10.506, 3.79], [1.798, 7.262, 0.461], [2.408, 11.621, 6.634], [1.167, 9.17, 7.439], [6.476, 13.254, 6.588], [3.481, 14.449, 8.465], [9.544, 4.009, 6.988], [7.867, 5.895, 0.572], [9.378, 1.51, 0.156], [13.239, 2.323, 6.14], [5.756, 7.048, 11.017], [7.083, 8.952, 9.232], [13.536, 10.968, 11.041], [3.938, 6.229, 9.037], [4.824, 1.243, 1.108], [6.313, 9.614, 2.201], [1.946, 13.678, 2.232], [1.719, 7.76, 12.322], [8.146, 12.931, 0.947], [13.352, 4.863, 11.861], [0.282, 2.064, 2.478], [8.388, 0.012, 12.413], [7.183, 4.091, 3.089], [2.893, 4.362, 3.371], [4.56, 12.865, 10.574], [11.88, 7.959, 7.756], [10.355, 12.858, 9.065], [13.312, 8.051, 11.359], [2.354, 1.099, 5.81], [10.489, 10.972, 12.536], [4.061, 2.425, 10.484], [10.664, 13.079, 5.013], [8.157, 4.062, 11.507], [7.394, 13.035, 9.901], [11.033, 12.268, 0.391], [4.465, 14.171, 13.265], [11.761, 4.125, 9.653], [13.511, 1.373, 14.604], [0.355, 4.894, 0.105], [5.594, 3.012, 5.283], [8.068, 11.467, 3.414], [5.414, 7.217, 4.913], [4.166, 10.795, 4.4], [11.77, 10.507, 5.053], [5.054, 13.818, 4.304], [1.794, 5.326, 6.599], [8.093, 6.464, 7.937], [9.35, 7.508, 4.036], [1.695, 11.598, 11.097], [0.766, 2.472, 9.626], [13.893, 11.647, 14.442], [5.161, 6.724, 0.533], [10.439, 3.717, 13.497], [1.364, 1.063, 13.311], [4.196, 4.166, 12.724], [12.706, 0.32, 11.724], [0.192, 6.331, 8.723], [7.907, 8.738, 12.927], [11.629, 4.466, 2.308], [6.416, 2.796, 13.79], [9.164, 1.17, 4.155], [3.044, 10.28, 0.252], [13.483, 7.002, 5.257], [12.116, 14.156, 2.812], [10.667, 8.079, 10.377], [6.431, 3.178, 9.285], [11.057, 7.517, 14.214], [13.983, 13.398, 7.965], [12.733, 8.472, 1.54], [4.829, 10.163, 7.916], [10.118, 0.889, 8.275], [2.906, 8.123, 4.248], [8.318, 10.543, 6.656]]}}, "structure_relaxed_by_dft": {"cubic_cell_side_angstrom": 14.779, "positions_angstrom": {"Ag": [[3.995, 9.404, 11.816], [11.085, 3.442, 4.649], [13.427, 10.22, 8.608], [7.263, 0.771, 8.337], [6.963, 0.349, 2.764], [5.77, 5.372, 6.987]], "Ge": [[10.275, 2.352, 11.176], [11.947, 6.881, 3.419], [1.905, 13.022, 13.967], [5.167, 5.662, 2.91], [0.841, 2.933, 7.14], [14.533, 4.713, 2.864], [10.687, 13.543, 11.672], [14.272, 12.736, 2.266], [8.054, 2.216, 6.38], [9.666, 8.243, 6.668], [12.962, 1.416, 9.107], [2.157, 11.011, 2.463], [5.614, 11.867, 0.434], [14.657, 14.633, 5.62], [1.297, 14.358, 9.881], [2.471, 3.097, 0.848], [3.071, 8.808, 9.304], [1.401, 5.242, 11.102], [8.858, 8.654, 0.791], [10.387, 9.978, 2.842]], "Te": [[6.267, 10.887, 12.73], [14.479, 10.628, 3.884], [1.889, 7.357, 0.426], [2.394, 11.787, 6.671], [1.115, 9.429, 7.498], [6.751, 13.467, 6.534], [3.521, 14.699, 8.353], [9.797, 4.136, 7.008], [8.03, 6.059, 0.696], [9.489, 1.717, 0.103], [13.254, 2.212, 6.205], [5.725, 7.129, 11.025], [7.117, 9.035, 9.253], [13.682, 10.907, 11.295], [4.012, 6.192, 9.044], [5.065, 1.302, 0.97], [6.529, 9.807, 2.078], [1.984, 13.702, 2.206], [1.646, 7.778, 12.445], [8.38, 13.233, 1.096], [13.52, 4.737, 12.006], [0.423, 2.051, 2.505], [8.498, 0.058, 12.554], [7.317, 4.245, 3.197], [2.973, 4.377, 3.326], [4.586, 13.053, 10.616], [12.029, 7.795, 7.748], [10.456, 12.929, 9.133], [13.336, 7.91, 11.495], [2.33, 1.175, 5.926], [10.615, 11.108, 12.618], [4.382, 2.107, 11.309], [10.566, 13.489, 4.97], [8.223, 4.16, 11.477], [7.34, 13.349, 10.081], [11.153, 12.422, 0.297], [4.539, 14.268, 13.325], [11.979, 4.062, 9.739], [13.756, 1.433, 0.116], [0.372, 4.984, 0.188], [5.8, 3.11, 5.405], [8.185, 11.639, 3.484], [5.386, 7.328, 4.937], [4.003, 10.847, 4.408], [11.822, 10.843, 5.078], [5.014, 13.892, 4.431], [1.743, 5.332, 6.787], [8.174, 6.491, 8.027], [9.459, 7.603, 4.113], [1.68, 11.621, 11.272], [0.756, 2.388, 9.698], [14.099, 11.789, 14.613], [5.317, 6.764, 0.528], [10.422, 3.953, 13.452], [1.327, 0.979, 13.488], [4.264, 4.305, 13.041], [12.832, 0.239, 11.839], [0.199, 6.469, 8.95], [7.766, 8.613, 13.146], [11.784, 4.548, 2.284], [6.609, 2.977, 14.075], [9.214, 1.292, 4.183], [3.302, 10.32, 0.19], [13.708, 6.938, 5.234], [12.186, 14.373, 2.772], [10.725, 7.997, 10.394], [6.177, 3.136, 9.402], [11.194, 7.93, 14.337], [14.197, 13.594, 8.1], [12.802, 8.68, 1.631], [4.898, 10.327, 8.023], [10.239, 0.802, 8.387], [2.817, 8.193, 4.347], [8.548, 10.542, 6.797]]}}, "run_times": ["melt and quench on the learned potential PET-MAD-S 1.6 (with VASP's single points, to correct its pressure), 6 runs (100 atoms): 4,336 to 9,867 s each on 4 vCPUs (AMD EPYC).", "r²SCAN+rVV10 relaxation in VASP, 6 runs (100 atoms): 749 to 1,883 s each on 16 vCPUs (AMD EPYC, Intel Xeon).", "r²SCAN response to a field in VASP, with no result, 3 runs: 76 to 161 s each on 16 vCPUs (AMD EPYC, Intel Xeon).", "r²SCAN+rVV10 elastic constants in VASP, 6 runs (100 atoms): 759 to 2,545 s each on 16 vCPUs (AMD EPYC, Intel Xeon).", "HSE06 levels in VASP, 4 runs (100 atoms): 263 to 311 s each on 16 vCPUs (AMD EPYC, Intel Xeon).", "r²SCAN optical spectrum in VASP, 4 runs (100 atoms): 589 to 1,841 s each on 16 vCPUs (AMD EPYC, Intel Xeon).", "r²SCAN response to a field in VASP (100 atoms): 5,173 s on 16 vCPUs (AMD EPYC).", "r²SCAN+rVV10 force constants in VASP (100 atoms): 1,012 s on 16 vCPUs (AMD EPYC)."]}